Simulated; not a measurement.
{"formula": "Mg2Pd3Pt3", "space_group": "Pmmm", "property": "relaxed structure and formation energy", "method": {"name": "r²SCAN", "program": "our DFT code", "known_error": "On alloys and other crystals with few anions or none in our tests, it missed measured formation enthalpies by 0.05 eV per atom and volumes by 1.5% on average. Its competing phases and elements may have used any of our builds. Put on one zero, their energies agreed within 0.13 meV per atom in nine of ten, but about one magnetic run in fifty ended in another state."}, "notes": ["A learned potential took the relaxation's first steps, and DFT finished it. No distortion of lower symmetry was looked for, except any that an order of spins or orbitals brings, so the crystal may be unstable against one.", "The values with spin–orbit coupling rest on a further run, with no atom moved. All the others leave it out. In our tests on six compounds, our DFT code and VASP differed by 0.01 eV per atom on average in the coupling's effect on the formation energy.", "The hull is built from a list of measured and predicted phases of these elements, in the same method. Most of those were relaxed by a learned potential and then loosely by DFT, which in a few left the potential's cell as it was.", "In our tests the cohesive energies of 22 transition metals missed by 0.4 eV per atom on average, and a compound carries its elements' errors in proportion.", "The states at the Fermi level are averaged over about 0.1 eV.", "A label such as Pd1 counts that element's sites, in the structure's order.", "The formation energy is relative to hcp Mg, fcc Pd (ferromagnetic in r²SCAN, unlike the real metal; the moments lower that metal by about 10 meV per Pd atom) and fcc Pt.", "Our list of phases has no other structure of this formula, so none was compared."], "values": {"formation_energy_eV_per_atom": -0.544, "energy_above_hull_meV_per_atom": 4, "cohesive_energy_eV_per_atom": 4.64, "band_gap_eV": 0.0, "states_at_fermi_level_per_eV_per_atom": 1.04, "unenhanced_sommerfeld_coefficient_mJ_per_K2_per_mol_of_atoms": 2.45, "density_g_per_cm3": 13.04, "volume_Å3_per_atom": 15.18, "magnetic_order": "none", "formation_energy_with_spin_orbit_eV_per_atom": -0.527, "band_gap_with_spin_orbit_eV": 0.0, "states_at_fermi_level_with_spin_orbit_per_eV_per_atom": 1.0, "dimensions_of_bonding": 3, "is_polar": false, "nearest_neighbours_Å": {"Mg–Pd": 2.77, "Pd–Pt": 2.77, "Pt–Pt": 2.77}, "neighbours": {"Mg": "6 Pd (4 at 2.77 and 2 at 2.78 Å) and 6 Pt (2 at 2.78 and 4 at 2.79 Å) [cuboctahedron]", "Pd1": "4 Mg at 2.77 Å, 4 Pt at 2.77 Å and 4 Pd at 2.79 Å [cuboctahedron]", "Pd2": "4 Mg at 2.77 Å and 8 Pt (4 at 2.78 and 4 at 2.79 Å) [cuboctahedron]", "Pd3": "4 Pt at 2.77 Å, 4 Mg at 2.78 Å and 4 Pd at 2.79 Å [cuboctahedron]", "Pt1": "4 Pt at 2.77 Å, 4 Mg at 2.78 Å and 4 Pd at 2.79 Å [cuboctahedron]", "Pt2": "6 Pd (4 at 2.77 and 2 at 2.78 Å), 2 Pt at 2.77 Å and 4 Mg at 2.79 Å [cuboctahedron]"}, "shortest_distances_of_other_pairs_Å": {"Mg–Mg": 3.9}, "lowest_mixture_of_other_formulas": [{"formula": "MgPd3", "space_group": "I4/mmm", "share_of_atoms": 0.5, "formation_energy_eV_per_atom": -0.471, "structure_is_from": "the Materials Project"}, {"formula": "MgPt3", "space_group": "Pm-3m", "share_of_atoms": 0.5, "formation_energy_eV_per_atom": -0.625, "structure_is_from": "the Materials Project"}], "energy_above_that_mixture_meV_per_atom": 4}, "structure": {"cell": {"a": 3.933, "b": 3.958, "c": 7.8}, "sites": [["Mg", "2q", 0, 0, 0.2497], ["Pd", "1b", 0.5, 0, 0], ["Pd", "1d", 0.5, 0, 0.5], ["Pd", "1e", 0, 0.5, 0], ["Pt", "1g", 0, 0.5, 0.5], ["Pt", "2t", 0.5, 0.5, 0.2493]], "relaxed_in": "r²SCAN", "before_relaxation": {"source": "a calculated one from the Alexandria database", "space_group": "Pmmm", "cell": {"a": 3.956, "b": 4.007, "c": 7.853}, "sites": [["Mg", "2q", 0, 0, 0.2497], ["Pd", "1b", 0.5, 0, 0], ["Pd", "1d", 0.5, 0, 0.5], ["Pd", "1e", 0, 0.5, 0], ["Pt", "1g", 0, 0.5, 0.5], ["Pt", "2t", 0.5, 0.5, 0.2496]]}}, "notes_on_the_results": {"notes": ["The relaxed crystal is itself among the listed phases, one from Alexandria.", "No lower state came from starting with parallel or opposed spins."]}, "run_times": {"relaxation_and_ground_state": ["The learned potential PET-MAD, first guess at the structure, which DFT may not use (8 atoms): 10 s on 4 vCPUs (Intel Xeon).", "Our DFT code, r²SCAN single point, 20 runs (8 atoms): from 8 s (280 k-points, light settings) to 27 s (280 k-points, spin-polarised, light settings) on 4 vCPUs (AMD EPYC), summing to 5.5 min.", "Our DFT code, r²SCAN single point, 2 runs (16 atoms, spin-polarised, light settings): 17 s (150 k-points) and 17 s (160 k-points) on 16 vCPUs (AMD EPYC).", "Our DFT code, r²SCAN relaxation, 2 runs (8 atoms, 5 steps): 8 s (294 k-points) and 12 s (800 k-points) on 16 vCPUs (AMD EPYC).", "Our DFT code, r²SCAN single point with band energies (8 atoms, 392 k-points, bands at 324 k-points): 9 s on 16 vCPUs (AMD EPYC).", "Our DFT code, r²SCAN single point with density of states (8 atoms, 144 k-points, 1,152-point k-mesh for the density of states): 20 s on 4 vCPUs (AMD EPYC).", "Our DFT code, r²SCAN+SOC single point with density of states (8 atoms, 144 k-points, 1,152-point k-mesh for the density of states): 27 s on 16 vCPUs (AMD EPYC).", "Together these used 48 vCPU-minutes."]}}